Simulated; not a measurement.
{"fragment": "CCHCCHO", "formula": "C4H2O", "face": "Mo(321)", "about": "Part of a network of reactions for the thermal atomic layer deposition of Mo on itself. The slab was cut from the crystal at rev-vdW-DF2's lattice (a = 3.149 Å), and is 8.2 Å thick, with its lowest 45% of atoms held. It has narrow (110) terraces, between close-packed steps. In rev-vdW-DF2's tests of this slab with Cl, CO and an adatom, a finer k-mesh than the energies' moved an energy of adsorption by up to 0.02 eV (0.9%), a wider cell (where the site was the same) by 0.010 eV (0.5%), and more held layers by 0.007 eV (0.4%), where the percentages are of those energies' mean size.", "method": "Plane-wave PAW DFT. rev-vdW-DF2 made the structures and vibrations, from starts that learned potentials proposed, and r²SCAN+rVV10, optB88-vdW and RPBE are single points on those structures. optB88-vdW is close kin to rev-vdW-DF2, so their agreement shows little, and RPBE has no dispersion, so it binds large fragments too weakly. A star marks what is adsorbed. Each fragment is alone in its cell on a clean face, where a film that grows is crowded and rough. Energies are electronic, with no zero-point energy unless they say so. The slab is Mo66, with its lowest 30 atoms held, in a cell of 1.11 nm² by 25 Å, with a dipole correction. Its k-mesh is 2×2 shifted for structures and 3×3 for energies, which are extrapolated from a Gaussian smearing of 0.2 eV. Each energy had a search for lower electronic states. rev-vdW-DF2's also tested for a magnet, and the other methods have spin only where it found one. Free molecules and solids were relaxed in rev-vdW-DF2 too, in cells and meshes of their own, and each method has one cutoff for them and the slab. Atoms count as bonded within 1.22 times the sum of their covalent radii plus 0.1 Å, and hollows of different stacking aren't told apart. Wavenumbers are with the slab held still, so by the reduced mass the stretch of a bond to one of its atoms is too low, by up to about half where that atom is much the lighter.", "search": "The learned potential PET-MAD relaxed 112 starts, which were made by docking it at random sites. It then tried 96 changes to the lowest. Another learned potential relaxed 144 more starts. DFT relaxed 5 of the proposed structures.", "known_errors": ["Against 9 binding energies of H, O and small molecules on Ru, Rh and Ir, derived from measurements, the mean absolute error was 0.33 eV (29% of the mean size) in rev-vdW-DF2, 0.49 (43%) in r²SCAN+rVV10, 0.33 (29%) in optB88-vdW and 0.29 (25%) in RPBE. In rev-vdW-DF2, all of them were too strong. RPBE's error is mostly that of NH₃ and two alkanes, which it binds too weakly or not at all. In rev-vdW-DF2, 7 differences between them of over 0.2 eV (0.61 on average) were 25% off, and 100% had the right sign. So rev-vdW-DF2 missed our pass mark (0.2 eV and 25%, with differences under 50% off and 85% right in sign). Trends between faces are barely tested. No measured case had a halogen, a precursor or a large ligand, or was on Mo or a compound.", "A random 75 early fragments were searched again, about three times as hard and from another seed. In rev-vdW-DF2 that found a state over 0.1 eV lower (3% of a mean formation energy) in 6 of them, by at most 0.8 eV. The larger ones among them had had about 50 to 65 starts on PET-MAD, where later ones have 112."], "first_starts_that_became_something_else_on_PET-MAD": {"CHCCHC* + O*": 1}, "formation_energy_eV": {"reaction": "4 CH4(g) + H2O(g) → CCHCCHO* + 8 H2(g)", "rev-vdW-DF2": 2.57, "r²SCAN+rVV10": 3.0, "optB88-vdW": 2.64, "RPBE": 4.29, "range": "1.72 eV, 55% of their mean size (0.43 eV without RPBE)", "signs": "agree"}, "in_rev-vdW-DF2": {"bonded": "C to 4 Mo; C to 1 Mo (×2); C to 3 Mo; O to 2 Mo", "bonds_to_the_slab_Å": {"C1–Mo(s)": [2.16, 2.21, 2.27, 2.28], "C2–Mo(s)": [2.26], "C4–Mo(s)": [2.19, 2.33, 2.69], "C5–Mo(s)": [2.25], "O7–Mo(s)": [2.08, 2.2]}, "own_bonds_Å": {"C1–C2": 1.45, "C2–H3": 1.1, "C2–C4": 1.44, "C4–C5": 1.45, "C5–H6": 1.1, "C5–O7": 1.38}, "bader_charge_e": -2.12, "bader_charges_e": {"C1": -0.88, "C2": -0.14, "H3": 0.03, "C4": -0.43, "C5": 0.34, "H6": 0.06, "O7": -1.1}, "work_function_eV": {"clean": 4.45, "with_it": 4.37}, "d_band_centre_of_the_bonded_atoms_when_clean_eV": -0.19, "largest_move_of_a_slab_atom_Å": 0.14, "wavenumbers_cm-1": "193 230 256 341 346 386 391 424 466 535 615 728 804 1048 1072 1112 1151 1267 1295 2961 3014", "poses_and_their_eV_above_it_on_the_structures_mesh": [["C to 4 Mo; C to 1 Mo (×2); C to 3 Mo; O to 2 Mo", 0.0], ["C to 4 Mo; C to 1 Mo; C to 2 Mo (×2); O to 2 Mo", 0.04], ["C to 4 Mo; C to 3 Mo; C to 2 Mo (×2); O to 2 Mo", 0.04], ["C to 4 Mo (×2); C to 3 Mo (×2); O to 2 Mo", 0.38]], "structure_Å": "C1 0.00 0.00 0.21; C2 0.63 0.79 1.25; H3 1.11 0.30 2.11; C4 0.70 2.22 1.08; C5 1.59 3.03 1.88; H6 2.01 2.70 2.84; O7 1.60 4.39 1.70; Mo(s) -1.15 0.70 -1.47; Mo(s) 0.89 -1.26 -1.46; Mo(s) 1.76 1.13 -0.69; Mo(s) -1.13 -1.89 0.01; Mo(s) -0.21 3.15 -0.69; Mo(s) 2.81 3.55 0.07; Mo(s) 0.78 5.47 0.12"}, "run_times": ["a search for a fragment's poses with the learned potential PET-MAD (73 atoms): 1,003 s on 16 vCPUs (Intel Xeon).", "relaxations with a learned potential, and not DFT (73 atoms): 20 s on one shared H100.", "rev-vdW-DF2 relaxation of a slab, 6 runs (66 to 73 atoms): 29 to 362 s each on 16 vCPUs (AMD EPYC, Intel Xeon).", "rev-vdW-DF2 single point on a slab, with a search for lower electronic states, 4 runs (66 to 73 atoms): 16 to 1,274 s each on 16 vCPUs (AMD EPYC).", "r²SCAN+rVV10 single point on a slab, with a search for lower electronic states, 2 runs (66 to 73 atoms): 117 to 280 s each on 16 vCPUs (AMD EPYC, Intel Xeon).", "optB88-vdW single point on a slab, with a search for lower electronic states, 2 runs (66 to 73 atoms): 36 to 79 s each on 16 vCPUs (AMD EPYC, Intel Xeon).", "RPBE single point on a slab, with a search for lower electronic states, 2 runs (66 to 73 atoms): 34 to 56 s each on 16 vCPUs (AMD EPYC, Intel Xeon).", "rev-vdW-DF2 force constants of an adsorbate by finite differences in the DFT code, 2 runs (73 atoms): 242 to 395 s each on 16 vCPUs (AMD EPYC)."]}